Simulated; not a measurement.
{"property": "capture of carriers at a defect's level", "host": "rutile TiO₂", "formula": "TiO2", "space_group": "P4_2/mnm", "defect": "Ga on a site of Ti", "symbol": "Ga_Ti", "level": "(+1/0)", "series": ["Capture at the levels of Ga_Ti in rutile TiO₂", "Capture at the (+1/0) level of Ga_Ti in rutile TiO₂, alone and with a neighbouring defect", "Capture at the (+1/0) level of defects on a site of Ti in rutile TiO₂", "Capture at the (+1/0) level of Ga on a cation's site, in several hosts"], "method": "Every value is calculated by DFT, and not measured, in our plane-wave PAW DFT code. Each is under its method's name: the screened hybrid HSE06; DD-r²SCAN, which is r²SCAN with a share of 1/ε∞ = 0.143 of unscreened exact exchange; the middle-range hybrid HISS; or plain r²SCAN, whose gap is too narrow. The cell has 144 sites, on r²SCAN's lattice, with one mean-value k-point and smooth cutoffs centred on 510 eV (HSE06 and HISS) and 540 eV (DD-r²SCAN and r²SCAN). Each charge's start came from a search of many sites, shapes and spins in r²SCAN and HSE06, on an earlier build. HSE06 relaxed those starts. To find two states that a downhill path joins, one charge's structure is then given the other charge and relaxed. Each method relaxed both states at those spins, and followed each along the line through the minima, with closed shells kept unpolarised. Lower electronic states were searched for at both minima's structures, and not at the other points. The points take a looser SCF tolerance than the default, which moved a test's energy by under 0.2 meV. Where the carrier leaves its orbital on the defect, the difference of the two curves is extended as a straight line. Levels have Kumagai and Oba's correction (Phys. Rev. B 89, 195205), and count from that method's own band edges. The ions beyond the cell are added, as a second vibration that a point charge displaces, to the relaxation energies, Huang–Rhys factors, light, barriers and cross-sections. Cross-sections follow Alkauskas, Yan and Van de Walle (Phys. Rev. B 90, 075202), on each method's anharmonic curves. All take HSE06's electron–phonon coupling with the bands within 26 meV of the edge, uncorrected for the cell's charge, and a point charge's Sommerfeld factor at HSE06's harmonic mean mass. That analysis is by our own code. There is no spin–orbit coupling, dispersion term, vibrational entropy or narrowing of the gap by vibrations.", "lab_check": {"result": "This kind missed most of the marks that were set before it was compared with measurements. Only its levels passed. The figures are HSE06's, mostly for Si, Ge and GaN, and no gate oxide or silicon nitride was checked.", "levels": "Passed in HSE06 and DD-r²SCAN, and missed in the other two. 55 of 57 were found, and missed by 0.13 eV on average (10% of the gap), and by up to 0.67. DD-r²SCAN's missed by 0.13, HISS's by 0.18 and r²SCAN's by 0.28. Differences within a host missed by 0.14 eV, which is 90% of their mean size, though those over 0.2 eV had the right sign in 93% of pairs. The only three in oxides (Ga₂O₃ and ZnO) were all about 0.4 eV too shallow (34 to 71% of their depth). HSE06's gaps of GaN and AlN are 8% too narrow, and the other hybrids' 5 to 16% too wide. Oxides' gaps may be further off.", "relaxation_energies": "Missed. 20 were too large by 0.17 eV on average (53% of the measured mean), as an offset and not a factor, and the other hybrids' were larger still. In GaN about 0.07 eV of that comes from how the measured ones are defined. Changes within a host were good to 28%, and those over 0.1 eV had the right sign in 96% of pairs. Ten phonon energies were 37% too low, largely as they leave out the ions beyond the cell.", "light": "Missed. All 16 energies were too low, by 0.45 eV on average (17%; DD-r²SCAN's missed by 12% and HISS's by 11%) and by up to 1.3 in ZnO, though changes over 0.2 eV within a host all had the right sign. Ten widths in GaN were within 11% on average, but their order was unreliable.", "cross_sections": "Missed badly. 30 of 44 got a value. The 16 that release under three times their relaxation energy were off by a median factor of 10, and by up to 10⁵. The other 14 were off by a median factor of about 6,000, and by up to 10¹⁰ or more, nearly all too low, as were all 7 at attractive centres.", "barriers": "Missed. The cross-sections' own had a value for only 11, which missed by 0.02 eV on average, or as much as their size. Of the 16 classical barriers on the curves, 8 were under 0.1 eV, and the rest were 0.12 to 2.3 eV. So a high barrier or a small cross-section here doesn't show that the real capture is slow."}, "known_error": "A random sample, of 69 levels of 25 defects, was repeated in HSE06 in a cell about twice as large, at one k-point. In gaps over 2 eV the levels moved by 0.3% of the gap on average, the relaxation energies by 1.5% of their mean and the barriers by 5% of theirs. In narrower gaps those were 1.3%, 7% and 27%, the last mostly in a few cases. Cross-sections typically moved under twofold, but at worst by over 10⁵ (in Ge). By the later, fuller set of those repeats, about one in nine distances between the minima, and one in seven Huang–Rhys factors, moved by 10% or more. Searching 26 crossings in all coordinates changed their barriers by about 20% of their mean, and lowered 5 by over 0.1 eV. In a small cell, VASP's HSE06 repeated 172 sums of the two relaxation energies to 0.3% of their mean in the wider gaps, and to 0.5% in the narrower. In one more it ended in another electronic state, and was 55% higher. A barrier that rests on an extended curve is rough. Searching 61 defects again, with three times the random moves, found a lower state at 7 of their 183 stable charges (4%).", "definitions": "Q is the mass-weighted distance along the straight line from the higher charge's minimum (x = 0) to the lower's (x = 1). A charge's relaxation energy is its energy at the other's structure above its own minimum. Its phonon energy is from the cell's curvature along Q about that minimum, and its Huang–Rhys factor counts the phonons in its relaxation. A barrier on the curves is the least classical energy at which the two states meet, with the carrier at its band's edge. Tunnelling or a crossing off the line can make a real activation energy far lower, and a repulsive centre's field adds to it. Marcus's is (released − λ)²/4λ, for the mean relaxation energy λ, where the two are within twofold. A capture is inverted if it releases more than the final charge's relaxation energy. Light's energies are vertical ones, between the level and that band's edge. They're given where they lie in the gap and both charges keep the carrier on the defect, and don't show that it glows. A width is at half height, for a Gaussian. It takes one vibration along the line for all those in the cell, and so is narrower than they would give wherever soft and stiff ones both take part. A cross-section is for direct capture by many phonons alone, into one final structure, and is the coefficient over √(3kT/m), with the density-of-states mass. It leaves out capture through excited or hydrogen-like states, other vibrations, Auger capture and light, so a real one can be far larger. The carrier is taken to be in its band, though many oxides trap holes by themselves. A host's atom between the sites, with an empty site beside it, has sometimes just swung aside by about 1 Å, with its bonds whole. A small v is a vacancy.", "notes_with_values_in_HSE06_unless_they_name_another_method": ["This host has a very soft polar vibration, so its values depend more than most on the cell and the lattice.", "In this host HSE06 traps a hole with no defect, about 0.23 eV from its band's edge, and an electron about 0.21 eV from its own. So a defect binds one only by as much as its level is deeper than that.", "Some of these results are doubtful; see the notes after them."], "band_gap_eV": {"HSE06": 3.42, "DD-r²SCAN": 3.47, "HISS": 4.16, "r²SCAN": 2.22}, "level_above_valence_band_eV": {"HSE06": 0.29, "DD-r²SCAN": 0.36, "HISS": 0.81}, "distance_between_the_minima_u½Å": {"HSE06": 3.36, "DD-r²SCAN": 3.19, "HISS": 3.05}, "longest_move_of_an_atom_Å": {"HSE06": 0.24, "DD-r²SCAN": 0.23, "HISS": 0.23}, "part_of_each_relaxation_energy_from_ions_beyond_the_cell_eV": 0.26, "states": [{"charge": 1, "net_spin_μB": 2, "structure_in_HSE06": "One Ga lies on a 6-fold site of Ti, with 6 O at 1.94 to 2.02 Å.", "relaxation_is_a_rough_one_from_an_extended_curve_in": "HSE06, DD-r²SCAN and HISS", "relaxation_energy_eV": {"HSE06": 1.15, "DD-r²SCAN": 1.11, "HISS": 1.49}, "phonon_energy_meV": {"HSE06": 28, "DD-r²SCAN": 29, "HISS": 35}, "Huang_Rhys_factor": {"HSE06": 34.0, "DD-r²SCAN": 32.0, "HISS": 38.0}}, {"charge": 0, "net_spin_μB": 1, "structure_in_HSE06": "One Ga lies on a 6-fold site of Ti, with 6 O at 1.93 to 2.04 Å.", "relaxation_energy_eV": {"HSE06": 1.38, "DD-r²SCAN": 1.36, "HISS": 1.58}, "phonon_energy_meV": {"HSE06": 32, "DD-r²SCAN": 33, "HISS": 38}, "Huang_Rhys_factor": {"HSE06": 38.0, "DD-r²SCAN": 36.0, "HISS": 38.0}}], "electron_capture": {"reaction": "Ga_Ti(+1) + e⁻ → Ga_Ti(0)", "centre": "attractive", "energy_released_eV": {"HSE06": 3.13, "DD-r²SCAN": 3.11, "HISS": 3.34}, "barrier_rests_on_an_extended_curve_in": "HSE06, DD-r²SCAN and HISS", "Marcus's_barrier_eV": {"HSE06": 0.68, "DD-r²SCAN": 0.71, "HISS": 0.53}, "emitted_light_eV": {"HSE06": 1.75, "DD-r²SCAN": 1.75, "HISS": 1.76}, "its_width_at_0_K_eV": {"HSE06": 0.51, "DD-r²SCAN": 0.53, "HISS": 0.6}, "doubts_on_the_cross_section": "The coupling along the line is very weak, as it is where symmetry forbids it, so other vibrations, or a band just past the edge, may carry the capture. An attractive centre often captures much faster through its hydrogen-like states.", "direct_multiphonon_cross_section_at_300_K_cm²": {"HSE06": "under 1e-24", "DD-r²SCAN": "under 1e-24", "HISS": 2.6e-24}, "in_HSE06": {"coupling_eV_per_u½Å": 0.0012, "coupling_taken_at": "Ga_Ti(+1)", "Sommerfeld_factor_at_300_K": 1.1}}, "hole_capture": {"reaction": "Ga_Ti(0) + h⁺ → Ga_Ti(+1)", "centre": "neutral", "energy_released_eV": {"HSE06": 0.29, "DD-r²SCAN": 0.36, "HISS": 0.81}, "barrier_rests_on_an_extended_curve_in": "HSE06, DD-r²SCAN and HISS", "barrier_on_the_curves_eV": {"HISS": 0.09}, "Marcus's_barrier_eV": {"HSE06": 0.19, "DD-r²SCAN": 0.15, "HISS": 0.09}, "absorbed_light_that_frees_the_carrier_eV": {"HSE06": 1.67, "DD-r²SCAN": 1.72, "HISS": 2.39}, "direct_multiphonon_cross_section_at_300_K_cm²": {"HSE06": 7.2e-17, "DD-r²SCAN": 3.4e-16, "HISS": 2.4e-15}, "its_range_among_the_hybrids_in_decades": 1.5, "in_HSE06": {"coupling_eV_per_u½Å": 0.05, "coupling_taken_at": "Ga_Ti(+1)", "Sommerfeld_factor_at_300_K": 1.0, "coefficient_at_300_K_cm³_per_s": 5.2e-10, "cross_section_cm²": {"150 K": 2.4e-18, "450 K": 3.2e-16}, "its_activation_energy_near_300_K_eV": 0.11}}, "agreement_between_methods": {"the_level_lies": {"in the gap's lower half": "HSE06, DD-r²SCAN and HISS"}, "the_lower_barrier_on_the_curves_is": {"the hole's": "HSE06, DD-r²SCAN and HISS"}, "the_electron's_capture_is": {"inverted": "HSE06, DD-r²SCAN and HISS"}, "the_hole's_capture_is": {"not inverted": "HSE06, DD-r²SCAN and HISS"}, "range_of_λ_among_the_hybrids_as_percent_of_its_mean": 22}, "atoms_in_HSE06": {"orbital_that_takes_the_carrier": "By Löwdin's projections at x = 0.5 and one k-point, which can make like atoms differ, it has 60% on O5 (mostly p), and 6% on the half of the atoms that is furthest from the defect.", "bonds_and_near_distances_that_change_most_Å_from_+1_to_0": ["Ti2–O5 2.134 → 1.908", "Ti2–O8 1.834 → 2.034", "Ti1–O5 2.124 → 1.926", "Ti1–O7 1.826 → 1.959", "Ti3–O10 1.974 → 2.095", "O9–Ti4 1.909 → 2.023"], "columns": "atom | place at x = 0, in Å from the defect's middle | move to x = 1, in Å | moments at x = 0 and 1, in μB | Bader charges likewise", "nearest_atoms": ["Ga1 | 0.00 0.00 0.00 | -0.05 0.05 0.06 | 0.02 0.01 | 2.08 2.08", "O1 | -0.91 0.90 -1.45 | -0.01 0.01 0.01 | 0.00 0.00 | -1.24 -1.24", "O2 | 0.91 -0.92 -1.45 | -0.01 0.01 0.04 | 0.00 0.00 | -1.24 -1.23", "O3 | 1.39 1.39 0.10 | 0.02 0.01 0.00 | 0.03 0.01 | -1.23 -1.22", "O4 | -1.39 -1.39 0.09 | -0.01 -0.02 0.01 | 0.03 0.01 | -1.23 -1.23", "O5 | -0.92 0.91 1.56 | 0.01 -0.01 0.03 | 0.82 0.00 | -0.78 -1.25", "O6 | 0.91 -0.92 1.56 | 0.01 -0.01 0.01 | 0.82 0.83 | -0.78 -0.78", "Ti1 | -0.01 -0.01 3.25 | -0.12 0.09 -0.10 | -0.01 0.00 | 2.42 2.44", "Ti2 | -2.43 2.41 1.55 | 0.18 -0.16 0.00 | -0.01 0.00 | 2.44 2.46", "O7 | 0.89 -0.90 4.56 | -0.02 0.02 -0.03 | 0.00 0.00 | -1.21 -1.23", "O8 | -3.72 3.71 1.56 | 0.03 -0.03 0.01 | 0.00 0.00 | -1.22 -1.23", "Ti3 | 2.36 -2.26 4.52 | -0.12 0.04 -0.04 | 0.00 0.00 | 2.46 2.46", "O9 | 5.48 -5.49 7.47 | 0.00 0.00 0.01 | 0.00 0.00 | -1.22 -1.23", "O10 | 3.70 -3.71 4.51 | 0.00 -0.01 0.00 | 0.00 0.00 | -1.22 -1.22", "Ti4 | 4.59 -4.60 6.04 | -0.08 0.06 -0.05 | 0.00 0.00 | 2.46 2.45"]}, "curves_in_HSE06": {"columns": "x | Q in u½Å | the cell's energy in eV above its own minimum, of Ga_Ti(+1) | of Ga_Ti(0). Brackets mark a point that the curve leaves out, as one charge's electrons are changing their state there or before it, and a dash one that wasn't obtained.", "points": ["-1.33 | -4.47 | 2.636 | –", "-1.02 | -3.43 | 1.431 | –", "-0.70 | -2.36 | 0.627 | –", "-0.38 | -1.27 | 0.169 | (1.408)", "0.00 | 0.00 | 0.000 | 1.127", "0.25 | 0.84 | 0.064 | 0.666", "0.50 | 1.68 | 0.230 | 0.311", "0.75 | 2.52 | (0.348) | 0.082", "1.00 | 3.36 | (0.296) | 0.000", "1.33 | 4.48 | (0.458) | 0.168", "1.62 | 5.44 | (0.910) | 0.631", "1.89 | 6.36 | (1.700) | 1.433", "2.16 | 7.26 | (2.891) | 2.637"]}, "host_crystal": {"primitive_cell_Å": ["0.0000 0.0000 2.9532", "4.5962 0.0000 0.0000", "0.0000 4.5962 0.0000"], "supercell_matrix": [[3, 0, 2], [-3, 2, 0], [-3, 0, 2]], "nearest_image_Å": 12.8, "means_over_directions_in_r²SCAN": {"optical_permittivity": 7.0, "static_permittivity": 562.0, "mean_longitudinal_optical_phonon_meV": 95}, "masses_of_one_band_and_valley_in_HSE06": {"electron": {"density_of_states": 0.89, "harmonic_mean": 0.84}, "hole": {"density_of_states": 2.6, "harmonic_mean": 2.6}}}, "notes_on_the_results": {"notes_with_values_in_HSE06_unless_they_name_another_method": ["In r²SCAN a carrier spread over the cell on relaxing, so there are no values.", "With no defect, this host traps two holes in HSE06 as an O–O bond, and this level is little deeper than that, if at all. "]}, "run_times": ["HSE06 relaxation and search for lower electronic states in our DFT code, 3 runs (144 atoms): 37 to 42 s each on one H100.", "HSE06 in our DFT code: both charges' relaxations, the points of both curves, and the searches for lower electronic states (144 atoms): 241 s on one H100.", "HSE06 relaxation of the perfect supercell, and band edges in the primitive cell, in our DFT code (144 atoms): 18 s on one H200.", "HSE06 electron–phonon couplings with the band edges in our DFT code (144 atoms): 85 s on one H100.", "DD-r²SCAN in our DFT code: both charges' relaxations, the points of both curves, and the searches for lower electronic states (144 atoms): 284 s on one H100.", "DD-r²SCAN relaxation of the perfect supercell, and band edges in the primitive cell, in our DFT code (144 atoms): 30 s on one H200.", "HISS in our DFT code: both charges' relaxations, the points of both curves, and the searches for lower electronic states (144 atoms): 258 s on one H100.", "HISS relaxation of the perfect supercell, and band edges in the primitive cell, in our DFT code (144 atoms): 29 s on one H100.", "r²SCAN in our DFT code: both charges' relaxations, the points of both curves, and the searches for lower electronic states (144 atoms): 1,360 s on 32 vCPUs (AMD EPYC 9755).", "r²SCAN relaxation of the perfect supercell, and band edges in the primitive cell, in our DFT code (144 atoms): 14 s on 32 vCPUs (AMD EPYC)."]}